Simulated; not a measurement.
{"material": "amorphous SiO₂/largely crystalline HfO₂ with an oxide layer of 75% Mg and 25% Sr", "family": "dipole layers between amorphous silica and largely crystalline hafnia", "design": {"dopant": "Sr", "codopant": "Mg", "share": 75}, "added_cations_1e14_per_cm2": {"Mg": 5.44, "Sr": 1.81}, "method": "Learned potentials made this structure. NEP89 quenched the two films, and PET-MAD relaxed them, and then, with every mass set to 25 u, melted the middle of the stack at 5000 K, held it at 3200 K for 4.5 ps, cooled it to 1400 K in 9 ps and then to 100 K, and relaxed it. r²SCAN at 500 eV (PAW, Γ point, dipole correction) then relaxed it for up to 12 steps, towards 0.12 eV/Å. Atoms tagged 0 stayed where the potentials put them, and those tagged 2 moved as one body. The undoped stacks' and crystalline oxides' values were calculated beforehand in the DFT code, with the same PAW files. A threshold shift is the vacuum step of a blank, which is the same stack with a layer of HfO₂, less this stack's.", "check_against_measurements": "This method missed its check: for six elements, differences between mean shifts were 0.32 V off, where 0.25 was allowed and predicting no change gives 0.44. That supports a large change's direction, and not its size. The other quantities are unchecked. Measured with Sr alone, in other stacks: the most negative of five caps of unknown dose (Kirsch et al., Applied Physics Letters, 2008), whose shifts were 0.25 to 0.6 V in size (Sivasubramani et al., VLSI Symposium 2007).", "limits": "There is no silicon channel, gate metal or fixed charge, and the layer was put at the interface by hand. The potentials have no explicit long-range electrostatics. PET-MAD's energies favour large dipoles more than r²SCAN's do, so it probably exaggerates differences between layers. The slab's free faces can set its gap. The melt's height is fixed by an assumed volume for each oxide, which the added thickness mostly repeats.", "note": "This is one small glass. Its step scatters from glass to glass by 0.6 to 1.2 V, depending on the layer, so only the mean of many is a prediction. A state's shares are as the DFT code divides it among the atoms, and another division would give other shares.", "zero_of_the_shifts": "The blank only adds HfO₂ to HfO₂, which should shift nothing, yet its vacuum step lies 0.26 ± 0.05 V from that of the stack with no layer, for an unknown cause. So the zero of these shifts is unsure by about that much, and those from the blank were mostly more negative than the measured ones.", "threshold_shift_of_all_cells_V": {"mean": -0.595, "standard_error": 0.08, "cells": 128, "mean_from_the_stack_with_no_layer": -0.33}, "r2SCAN": {"vacuum_step_hafnia_less_silica_eV": 0.04, "slab_gap_eV": 3.846, "highest_filled_state_shares": {"O": 0.95, "Si": 0.01, "Hf": 0.04, "Mg": 0.0, "Sr": 0.0}, "lowest_empty_state_shares": {"O": 0.62, "Si": 0.32, "Hf": 0.01, "Mg": 0.05, "Sr": 0.0}, "threshold_shift_V": -1.599, "largest_force_left_eV_per_angstrom": 0.084, "dopants": {"Mg": {"effective_coordination_number": 4.21, "oxygen_bond_angstrom": 2.035, "share_of_its_oxygens_on_Si": 0.61, "share_of_its_oxygens_on_Hf": 0.57}, "Sr": {"effective_coordination_number": 4.97, "oxygen_bond_angstrom": 2.584, "share_of_its_oxygens_on_Si": 0.36, "share_of_its_oxygens_on_Hf": 0.73}}, "Si_O_Si_bridges": 41, "oxygens_on_one_Si": 14, "O_O_bonds": 0}, "structure_from_the_learned_potentials": {"cell_angstrom": [10.5, 10.5, 28.0], "elements": "O O Si O O O O Si Si O O Si O O O Si O O Si Si Si O O Si O O O Si O O Si Si O O O O O Si Si O O O Si Si O O Si O O Si O O O O O O O O O Si O Si Si O O O O Si Si O O Si O Hf O Hf O Hf Hf O O Hf Hf O O O O Hf O O O O O O O Hf O Hf O Hf O Hf O O Hf O O Hf O O O Hf O Hf O O O O O Hf O O O Hf O O O O Hf Hf O Hf Hf Hf O O O Hf O O O O O Hf Mg Sr Sr O O Mg O O Mg O O Mg O O Mg Mg", "tags": "0111010001010011100100100000110011000100101011101110101000011010111101111122111211212222112221121111121221112222222211111211121212211212222112221111111111111111", "positions_angstrom": [[2.293, 9.936, 7.042], [7.952, 2.619, 11.215], [5.514, 7.793, 11.845], [2.594, 5.539, 10.673], [10.026, 10.475, 7.247], [7.031, 8.479, 11.762], [7.614, 9.796, 5.938], [3.198, 8.731, 6.447], [0.568, 2.601, 8.515], [6.191, 0.082, 13.475], [9.346, 1.275, 5.15], [5.199, 0.139, 12.232], [1.461, 1.271, 8.522], [9.196, 4.045, 5.281], [5.793, 3.725, 12.164], [6.672, 6.439, 9.552], [7.823, 10.333, 9.857], [6.15, 9.936, 8.094], [1.002, 10.329, 7.941], [7.298, 4.05, 11.583], [3.392, 6.002, 7.324], [3.493, 7.612, 7.6], [8.033, 4.722, 12.866], [0.441, 7.893, 5.647], [5.853, 1.203, 6.132], [0.282, 7.858, 7.289], [1.754, 5.787, 7.39], [6.083, 5.442, 6.589], [7.822, 7.602, 9.472], [5.534, 0.439, 10.64], [0.398, 6.431, 8.099], [9.341, 2.633, 6.071], [7.216, 5.096, 10.321], [3.805, 3.222, 10.526], [2.081, 8.043, 5.375], [0.166, 2.857, 6.973], [4.703, 9.292, 5.966], [3.034, 4.355, 9.676], [6.062, 10.117, 6.477], [10.09, 9.16, 5.066], [3.489, 3.824, 13.182], [6.029, 2.026, 8.593], [2.639, 3.43, 14.56], [9.2, 10.286, 5.842], [0.904, 9.362, 9.251], [1.49, 3.802, 9.231], [0.506, 8.326, 10.396], [9.614, 5.577, 7.503], [10.044, 0.877, 11.598], [4.309, 2.996, 12.065], [9.789, 2.539, 9.47], [6.267, 6.156, 8.032], [0.506, 5.928, 12.547], [4.55, 5.86, 6.122], [4.21, 1.436, 12.453], [10.116, 6.56, 5.135], [7.469, 5.895, 5.816], [5.995, 3.833, 6.593], [8.076, 2.392, 7.05], [6.398, 0.518, 9.304], [4.531, 9.097, 12.123], [9.087, 5.544, 5.927], [9.562, 2.26, 11.079], [3.85, 4.76, 8.293], [9.543, 8.71, 11.053], [1.438, 8.408, 11.684], [5.401, 7.055, 10.375], [8.004, 8.849, 10.508], [6.465, 2.39, 7.075], [10.318, 3.506, 11.845], [0.347, 6.763, 9.689], [8.286, 6.304, 15.924], [6.447, 4.707, 19.245], [8.181, 0.879, 18.744], [4.625, 0.621, 20.925], [8.117, 1.883, 22.504], [1.044, 10.179, 17.061], [1.076, 6.172, 18.83], [0.503, 1.276, 15.391], [6.363, 3.034, 22.932], [4.934, 5.291, 17.137], [10.07, 4.578, 13.67], [9.863, 4.469, 21.401], [9.917, 2.051, 19.102], [4.624, 5.871, 20.919], [9.87, 0.593, 22.878], [1.113, 0.627, 20.92], [4.619, 7.131, 22.501], [2.72, 9.902, 19.214], [9.747, 2.853, 15.095], [9.872, 8.284, 22.931], [8.12, 8.599, 21.117], [4.622, 8.598, 21.112], [6.43, 10.375, 19.247], [7.999, 2.55, 17.538], [4.618, 1.883, 22.504], [5.418, 2.051, 17.728], [4.66, 6.124, 18.854], [9.669, 5.991, 15.125], [6.216, 3.735, 17.108], [2.919, 7.648, 15.569], [1.114, 1.884, 22.502], [3.452, 3.456, 15.902], [1.114, 3.351, 21.111], [1.116, 7.134, 22.497], [4.347, 9.768, 17.061], [0.917, 2.292, 17.179], [9.825, 3.517, 17.658], [6.373, 0.593, 22.875], [4.617, 3.345, 21.109], [2.866, 5.841, 22.863], [9.87, 9.721, 21.404], [8.113, 5.877, 20.92], [2.865, 4.464, 21.398], [8.114, 3.35, 21.113], [1.108, 5.874, 20.917], [8.6, 10.419, 17.04], [2.846, 4.807, 19.273], [2.95, 7.26, 18.58], [9.809, 8.838, 17.619], [0.823, 7.553, 17.16], [2.867, 8.281, 22.929], [2.926, 1.9, 18.781], [4.555, 0.556, 18.66], [9.839, 4.759, 19.259], [6.368, 5.842, 22.877], [6.285, 7.312, 18.877], [6.367, 8.283, 22.934], [2.635, 8.73, 17.228], [6.372, 9.717, 21.406], [8.125, 0.626, 20.922], [1.201, 0.933, 18.812], [7.951, 6.292, 18.891], [6.366, 4.468, 21.403], [8.366, 7.581, 16.935], [9.864, 3.035, 22.931], [2.867, 0.592, 22.871], [8.118, 7.131, 22.505], [2.866, 3.033, 22.929], [9.756, 7.333, 19.097], [9.853, 10.003, 19.269], [1.119, 8.601, 21.107], [9.863, 5.843, 22.873], [2.87, 9.717, 21.404], [6.22, 5.055, 13.947], [7.608, 1.357, 14.988], [5.281, 8.284, 15.099], [1.477, 4.599, 14.552], [6.979, 6.475, 15.051], [1.372, 6.204, 15.758], [1.929, 1.975, 14.289], [6.474, 3.534, 15.195], [0.645, 4.981, 10.864], [10.121, 10.375, 14.392], [8.152, 5.102, 17.104], [2.684, 3.543, 17.672], [0.995, 4.906, 17.291], [5.177, 6.734, 13.001], [0.004, 9.87, 12.604], [2.302, 6.704, 12.271]]}, "structure_after_r2SCAN": {"cell_angstrom": [10.5, 10.5, 28.0], "elements": "O O Si O O O O Si Si O O Si O O O Si O O Si Si Si O O Si O O O Si O O Si Si O O O O O Si Si O O O Si Si O O Si O O Si O O O O O O O O O Si O Si Si O O O O Si Si O O Si O Hf O Hf O Hf Hf O O Hf Hf O O O O Hf O O O O O O O Hf O Hf O Hf O Hf O O Hf O O Hf O O O Hf O Hf O O O O O Hf O O O Hf O O O O Hf Hf O Hf Hf Hf O O O Hf O O O O O Hf Mg Sr Sr O O Mg O O Mg O O Mg O O Mg Mg", "tags": "0111010001010011100100100000110011000100101011101110101000011010111101111122111211212222112221121111121221112222222211111211121212211212222112221111111111111111", "positions_angstrom": [[2.293, 9.936, 7.042], [7.896, 2.672, 11.194], [5.317, 7.916, 11.714], [2.605, 5.614, 10.596], [10.026, 10.475, 7.247], [6.886, 8.491, 11.752], [7.614, 9.796, 5.938], [3.198, 8.731, 6.447], [0.568, 2.601, 8.515], [5.997, 0.127, 13.45], [9.346, 1.275, 5.15], [5.052, 0.238, 12.181], [1.461, 1.271, 8.522], [9.196, 4.045, 5.281], [5.684, 3.777, 12.068], [6.625, 6.492, 9.536], [7.766, 10.343, 9.904], [6.15, 9.936, 8.094], [1.002, 10.329, 7.941], [7.2, 4.096, 11.508], [3.392, 6.002, 7.324], [3.493, 7.612, 7.6], [7.887, 4.889, 12.729], [0.441, 7.893, 5.647], [5.853, 1.203, 6.132], [0.282, 7.858, 7.289], [1.754, 5.787, 7.39], [6.083, 5.442, 6.589], [7.805, 7.618, 9.503], [5.485, 0.577, 10.628], [0.398, 6.431, 8.099], [9.341, 2.633, 6.071], [7.092, 5.103, 10.234], [3.691, 3.222, 10.499], [2.081, 8.043, 5.375], [0.166, 2.857, 6.973], [4.703, 9.292, 5.966], [2.993, 4.387, 9.648], [6.062, 10.117, 6.477], [10.09, 9.16, 5.066], [3.379, 3.987, 13.122], [6.029, 2.026, 8.593], [2.498, 3.69, 14.519], [9.2, 10.286, 5.842], [0.857, 9.374, 9.246], [1.454, 3.836, 9.2], [0.465, 8.356, 10.414], [9.614, 5.577, 7.503], [10.024, 1.007, 11.668], [4.184, 3.083, 12.043], [9.768, 2.505, 9.441], [6.267, 6.156, 8.032], [0.541, 6.087, 12.469], [4.55, 5.86, 6.122], [4.075, 1.532, 12.447], [10.116, 6.56, 5.135], [7.469, 5.895, 5.816], [5.995, 3.833, 6.593], [8.076, 2.392, 7.05], [6.371, 0.535, 9.31], [4.374, 9.24, 11.931], [9.087, 5.544, 5.927], [9.522, 2.352, 11.064], [3.85, 4.76, 8.293], [9.495, 8.746, 11.075], [1.426, 8.501, 11.67], [5.324, 7.162, 10.252], [7.943, 8.857, 10.555], [6.465, 2.39, 7.075], [10.225, 3.679, 11.727], [0.32, 6.802, 9.676], [8.001, 6.75, 15.532], [5.97, 5.256, 18.888], [7.705, 1.415, 18.423], [4.173, 1.196, 20.595], [7.665, 2.458, 22.174], [0.654, 10.696, 16.821], [0.643, 6.733, 18.499], [0.212, 1.59, 15.167], [5.911, 3.609, 22.603], [4.638, 6.0, 16.714], [9.895, 4.817, 13.508], [9.411, 5.044, 21.071], [9.455, 2.589, 18.818], [4.172, 6.446, 20.589], [9.418, 1.168, 22.548], [0.662, 1.202, 20.59], [4.167, 7.706, 22.171], [2.277, 10.423, 18.905], [9.44, 3.08, 14.628], [9.421, 8.859, 22.601], [7.668, 9.174, 20.788], [4.17, 9.173, 20.782], [6.002, 10.837, 18.942], [7.563, 3.11, 17.21], [4.166, 2.458, 22.174], [5.098, 2.514, 17.567], [4.251, 6.666, 18.506], [9.423, 6.342, 14.832], [5.68, 4.227, 16.79], [2.578, 8.083, 15.288], [0.663, 2.459, 22.172], [3.333, 3.834, 15.866], [0.662, 3.926, 20.781], [0.664, 7.709, 22.168], [3.951, 10.246, 16.78], [0.469, 2.796, 16.878], [9.378, 4.028, 17.412], [5.922, 1.168, 22.545], [4.165, 3.92, 20.779], [2.415, 6.416, 22.533], [9.418, 10.296, 21.074], [7.661, 6.452, 20.59], [2.414, 5.039, 21.068], [7.663, 3.925, 20.783], [0.657, 6.449, 20.588], [8.174, 10.99, 16.69], [2.441, 5.356, 18.935], [2.532, 7.794, 18.256], [9.383, 9.383, 17.211], [0.416, 8.072, 16.818], [2.415, 8.856, 22.599], [2.495, 2.408, 18.487], [4.123, 1.04, 18.385], [9.38, 5.326, 18.952], [5.916, 6.416, 22.547], [5.874, 7.87, 18.48], [5.915, 8.858, 22.604], [2.228, 9.233, 16.883], [5.921, 10.292, 21.076], [7.673, 1.201, 20.592], [0.765, 1.454, 18.528], [7.517, 6.817, 18.553], [5.914, 5.043, 21.073], [7.982, 8.138, 16.39], [9.413, 3.61, 22.601], [2.415, 1.167, 22.541], [7.667, 7.706, 22.175], [2.414, 3.608, 22.599], [9.28, 7.885, 18.681], [9.378, 10.538, 18.91], [0.668, 9.176, 20.777], [9.412, 6.418, 22.543], [2.418, 10.292, 21.074], [5.906, 5.35, 13.663], [7.214, 1.798, 14.765], [5.097, 8.548, 15.178], [1.295, 4.802, 14.503], [6.754, 6.826, 14.561], [1.018, 6.661, 15.445], [1.841, 2.203, 14.3], [6.073, 3.906, 14.931], [0.69, 5.1, 10.846], [10.115, 10.417, 14.384], [7.782, 5.639, 16.772], [2.167, 4.041, 17.435], [0.578, 5.41, 17.026], [4.689, 6.849, 12.754], [0.032, 9.935, 12.598], [2.465, 6.815, 12.267]]}, "run_times": ["melt and quench of 2 cells with the learned potential PET-MAD, 64 runs (160 atoms): 2,382 to 5,599 s each on 4 vCPUs (AMD EPYC, Intel Xeon).", "r²SCAN relaxation, 128 runs (160 atoms): 110 to 929 s each on 16 vCPUs (AMD EPYC, Intel Xeon).", "HSE06 single point, 4 runs (160 atoms): 426 to 671 s each on 16 vCPUs (AMD EPYC)."]}